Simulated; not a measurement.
{"fragment": "OH", "formula": "HO", "face": "TaSi₂(10-12)", "about": "Part of a network of reactions for the thermal atomic layer deposition of TaSi2 on itself. The slab was cut from the crystal at rev-vdW-DF2's lattice (a = 4.800, c = 6.586 Å), and is 7.6 Å thick, with its lowest 52% of atoms held and Si outermost. In rev-vdW-DF2 it had the lowest surface energy of 24 endings of 6 low-index faces that aren't polar, each in its smallest cell, at chemical potentials midway between those of the film's equilibria with its two neighbouring solids. In rev-vdW-DF2's tests of this slab with Cl, CO and an adatom, a finer k-mesh than the energies' moved an energy of adsorption by up to 0.009 eV (0.6%), a wider cell (where the site was the same) by 0.01 eV (0.7%), and more held layers by 0.06 eV (3.8%), where the percentages are of those energies' mean size.", "method": "Plane-wave PAW DFT. rev-vdW-DF2 made the structures and vibrations, from starts that learned potentials proposed, and r²SCAN+rVV10, optB88-vdW and RPBE are single points on those structures. optB88-vdW is close kin to rev-vdW-DF2, so their agreement shows little, and RPBE has no dispersion, so it binds large fragments too weakly. A star marks what is adsorbed. Each fragment is alone in its cell on a clean face, where a film that grows is crowded and rough. Energies are electronic, with no zero-point energy unless they say so. The slab is Ta27Si60, with its lowest 45 atoms held, in a cell of 1.53 nm² by 22.5 Å, with a dipole correction. Its k-mesh is 2×2 shifted for structures and 3×3 shifted for energies, which are extrapolated from a Gaussian smearing of 0.2 eV. Each energy had a search for lower electronic states. rev-vdW-DF2's also tested for a magnet, and the other methods have spin only where it found one. Free molecules and solids were relaxed in rev-vdW-DF2 too, in cells and meshes of their own, and each method has one cutoff for them and the slab. Atoms count as bonded within 1.22 times the sum of their covalent radii plus 0.1 Å, and hollows of different stacking aren't told apart. Wavenumbers are with the slab held still, so by the reduced mass the stretch of a bond to one of its atoms is too low, by up to about half where that atom is much the lighter.", "search": "The learned potential PET-MAD relaxed 32 starts, which were made by docking it at random sites. It then tried 16 changes to the lowest. Another learned potential relaxed 48 more starts. DFT relaxed 4 of the proposed structures.", "known_errors": ["Against 9 binding energies of H, O and small molecules on Ru, Rh and Ir, derived from measurements, the mean absolute error was 0.33 eV (29% of the mean size) in rev-vdW-DF2, 0.49 (43%) in r²SCAN+rVV10, 0.33 (29%) in optB88-vdW and 0.29 (25%) in RPBE. In rev-vdW-DF2, all of them were too strong. RPBE's error is mostly that of NH₃ and two alkanes, which it binds too weakly or not at all. In rev-vdW-DF2, 7 differences between them of over 0.2 eV (0.61 on average) were 25% off, and 100% had the right sign. So rev-vdW-DF2 missed our pass mark (0.2 eV and 25%, with differences under 50% off and 85% right in sign). Trends between faces are barely tested. No measured case had a halogen, a precursor or a large ligand, or was on Mo or a compound.", "A random 75 early fragments were searched again, about three times as hard and from another seed. In rev-vdW-DF2 that found a state over 0.1 eV lower (3% of a mean formation energy) in 6 of them, by at most 0.8 eV. The larger ones among them had had about 50 to 65 starts on PET-MAD, where later ones have 112."], "formation_energy_eV": {"reaction": "H2O(g) → OH* + 0.5 H2(g)", "rev-vdW-DF2": -1.11, "r²SCAN+rVV10": -1.26, "optB88-vdW": -1.16, "RPBE": -0.68, "range": "0.58 eV, 55% of their mean size (0.15 eV without RPBE)", "signs": "agree"}, "in_rev-vdW-DF2": {"bonded": "O to 1 Si and 1 Ta", "bonds_to_the_slab_Å": {"O1–Si(s)": [1.76], "O1–Ta(s)": [2.28]}, "own_bonds_Å": {"O1–H2": 0.97}, "bader_charge_e": -0.79, "bader_charges_e": {"O1": -1.38, "H2": 0.59}, "work_function_eV": {"clean": 4.94, "with_it": 4.62}, "d_band_centre_of_the_bonded_atoms_when_clean_eV": 0.62, "largest_move_of_a_slab_atom_Å": 0.2, "wavenumbers_cm-1": "178 284 435 539 798 3654", "poses_and_their_eV_above_it_on_the_structures_mesh": [["O to 1 Si and 1 Ta", 0.0], ["O to 1 Si and 1 Ta", 0.03], ["O to 1 Si and 1 Ta", 0.08], ["O to 1 Si", 0.3]], "structure_Å": "O1 0.00 0.00 1.03; H2 0.38 -0.50 1.77; Ta(s) 1.36 0.41 -0.75; Si(s) -1.05 -0.86 -0.08"}, "run_times": ["a search for a fragment's poses with the learned potential PET-MAD (89 atoms): 99 s on 16 vCPUs (AMD EPYC).", "relaxations with a learned potential, and not DFT (89 atoms): 6 s on one shared H100.", "rev-vdW-DF2 relaxation of a slab, 5 runs (87 to 89 atoms): 36 to 169 s each on 16 vCPUs (AMD EPYC).", "rev-vdW-DF2 single point on a slab, with a search for lower electronic states, 3 runs (87 to 89 atoms): 24 to 279 s each on 16 vCPUs (AMD EPYC).", "r²SCAN+rVV10 single point on a slab, with a search for lower electronic states, 2 runs (87 to 89 atoms): 109 to 174 s each on 16 vCPUs (AMD EPYC).", "optB88-vdW single point on a slab, with a search for lower electronic states, 2 runs (87 to 89 atoms): 45 to 109 s each on 16 vCPUs (AMD EPYC).", "RPBE single point on a slab, with a search for lower electronic states, 2 runs (87 to 89 atoms): 39 to 283 s each on 16 vCPUs (AMD EPYC, Intel Xeon).", "rev-vdW-DF2 force constants of an adsorbate by finite differences in the DFT code (89 atoms): 512 s on 16 vCPUs (Intel Xeon)."]}